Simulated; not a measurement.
{"material": "amorphous B₀.₆Be₀.₄O₁.₃ on 4H-SiC", "family": "amorphous insulators on GaN and silicon carbide", "design": {"channel": "4H-SiC", "host": "B", "guest": "Be", "share": 0.4, "nitrogen": 0}, "what": "one cell of amorphous B₀.₆Be₀.₄O₁.₃", "formula": "Be24B36O78", "method": "Quenched from the melt with the learned potential PET-MAD, which also gave the vibrations, and relaxed with its cell in r²SCAN (our DFT code). The gap with vibrations is from one snapshot, so its difference from the gap at rest is noisy. A gap is at Γ. It passes over one filled level for every 20 anions, and up to as many empty ones that are spread over fewer than ten atoms. The optical permittivity is from r²SCAN in VASP.", "check_against_measurements": {"summary": "Barriers for holes were compared with 18 photoemission values from three groups, mostly of simple oxides on GaN. A change of insulator within one group's values was 0.63 eV off, against 1.03 eV for predicting no change, but among the metal oxides alone it was hardly better than predicting no change. Barriers for electrons failed the same check (1.6 eV off, no better than no change), and oxynitrides, the interface's own dipole and the other properties are unchecked.", "properties": {"barrier for holes": {"bar": "missed, with an error in a change of 0.63 eV, where 0.5 was allowed and predicting no change gives 1.03", "least_change_taken_as_resolved": "0.65 eV"}}, "failed": {"barrier for electrons": "an error in a change of 1.63 eV, against a bar of 0.50 and 1.60 for predicting no change"}}, "known_limit": "Against 12 measured cases on GaN and SiC, ten of this method's conduction edges were within about 0.8 eV, as often high as low. MgO's was about 3 eV too low, and that of an oxide of Al and Ti 1.5 eV too high. So a change in the barrier for electrons between insulators was no better than predicting none.", "caveats": ["By our own rule, a cell is partly crystallised if its cations' strongest Bragg peak is over half a perfect crystal's. Glassy ones have 0.15 to 0.4 of it, and some lie between.", "The hybrid's gaps of these glasses can miss those of real films by about 2 eV either way. Silica's is 9.9 eV against a measured 8.9 (Afanas'ev and Stesmans, 2000), and MgO's barriers on GaN are 2.3 eV for holes and 0.1 for electrons, against a measured 1.2 and 2.8 (Supardan and colleagues, 2019)."], "quench_ps": 14.4, "partly_crystallised": false, "density_g_cm3": 1.759, "optical_permittivity_zz": 2.114, "gap_ev": {"r2scan": 5.308, "hse06": 6.413, "dielectric_dependent_pbe0": 9.417, "dielectric_dependent_pbe0_with_vibrations": 9.11}, "cations": {"B": {"anions_around": 3.0, "median_bond_angstrom": 1.373}, "Be": {"anions_around": 3.5, "median_bond_angstrom": 1.597}}, "largest_force_left_ev_angstrom": 0.042, "structure_from_learned_potential": {"lattice_angstrom": [[11.98, 0.0, 0.0], [0.0, 11.98, 0.0], [0.0, 0.0, 11.98]], "sites_fractional": [["O", 0.408, 0.7781, 0.5418], ["B", 0.4756, 0.6345, 0.727], ["O", 0.2659, 0.745, 0.4096], ["O", 0.3593, 0.8817, 0.8447], ["O", 0.2348, 0.001, 0.5079], ["B", 0.8518, 0.0351, 0.4074], ["Be", 0.0197, 0.049, 0.819], ["B", 0.4624, 0.6784, 0.1529], ["B", 0.9539, 0.7347, 0.5585], ["O", 0.3995, 0.6005, 0.0975], ["O", 0.743, 0.5831, 0.5232], ["O", 0.7221, 0.171, 0.2447], ["O", 0.0288, 0.1752, 0.7781], ["B", 0.9996, 0.8934, 0.6539], ["O", 0.5329, 0.5988, 0.6361], ["O", 0.6887, 0.465, 0.1277], ["O", 0.3369, 0.8881, 0.0413], ["O", 0.0914, 0.8877, 0.5833], ["B", 0.338, 0.9418, 0.7482], ["O", 0.8815, 0.5697, 0.3558], ["Be", 0.335, 0.9433, 0.1515], ["B", 0.4734, 0.1126, 0.1503], ["B", 0.45, 0.8762, 0.4938], ["Be", 0.1702, 0.1441, 0.2631], ["O", 0.5721, 0.702, 0.1572], ["O", 0.6538, 0.2884, 0.7417], ["Be", 0.7407, 0.306, 0.8549], ["O", 0.2895, 0.2241, 0.7935], ["O", 0.7385, 0.985, 0.8685], ["B", 0.1364, 0.4322, 0.7403], ["Be", 0.932, 0.3517, 0.6846], ["Be", 0.1763, 0.453, 0.9674], ["O", 0.937, 0.9675, 0.4248], ["O", 0.9233, 0.2518, 0.598], ["O", 0.1869, 0.2064, 0.1571], ["B", 0.6838, 0.0826, 0.3041], ["O", 0.7295, 0.2403, 0.5625], ["O", 0.9895, 0.9613, 0.7396], ["Be", 0.4735, 0.9991, 0.317], ["O", 0.7594, 0.0033, 0.3474], ["O", 0.0525, 0.5243, 0.7745], ["O", 0.2132, 0.3867, 0.0679], ["O", 0.9729, 0.9471, 0.0871], ["B", 0.8393, 0.2097, 0.5355], ["Be", 0.6468, 0.7846, 0.0742], ["O", 0.4082, 0.0313, 0.2056], ["B", 0.9616, 0.6397, 0.3827], ["O", 0.5876, 0.304, 0.0653], ["O", 0.5592, 0.3799, 0.2504], ["B", 0.6896, 0.3122, 0.6391], ["B", 0.5367, 0.2987, 0.172], ["O", 0.2219, 0.481, 0.6765], ["O", 0.8869, 0.1146, 0.8864], ["O", 0.2168, 0.5991, 0.2003], ["O", 0.5757, 0.0637, 0.3227], ["O", 0.3655, 0.6043, 0.74], ["Be", 0.761, 0.6029, 0.3855], ["O", 0.9353, 0.1155, 0.1913], ["B", 0.0369, 0.9327, 0.988], ["O", 0.9681, 0.6645, 0.8747], ["Be", 0.338, 0.8151, 0.3221], ["O", 0.0514, 0.4436, 0.2342], ["B", 0.1499, 0.9166, 0.2671], ["O", 0.6885, 0.4276, 0.6055], ["B", 0.1939, 0.9375, 0.5924], ["B", 0.668, 0.3895, 0.0412], ["Be", 0.5643, 0.1812, 0.9781], ["B", 0.9294, 0.2052, 0.8235], ["O", 0.3832, 0.7177, 0.2313], ["O", 0.4331, 0.8886, 0.3777], ["B", 0.1974, 0.2772, 0.0725], ["O", 0.898, 0.7447, 0.0428], ["O", 0.9164, 0.8176, 0.6257], ["O", 0.0655, 0.3578, 0.681], ["B", 0.7738, 0.0905, 0.8903], ["B", 0.9652, 0.3851, 0.2405], ["O", 0.8877, 0.8286, 0.2567], ["O", 0.6011, 0.8682, 0.7774], ["B", 0.321, 0.7135, 0.5078], ["Be", 0.0589, 0.2264, 0.6427], ["O", 0.1889, 0.1469, 0.3822], ["Be", 0.6398, 0.6621, 0.2595], ["O", 0.5051, 0.9508, 0.5522], ["Be", 0.1969, 0.0938, 0.9515], ["O", 0.1149, 0.5615, 0.9604], ["Be", 0.1446, 0.7345, 0.371], ["O", 0.4601, 0.2202, 0.1929], ["B", 0.2228, 0.2769, 0.8602], ["B", 0.0486, 0.5847, 0.8748], ["B", 0.6529, 0.9674, 0.7933], ["O", 0.5344, 0.0893, 0.0617], ["O", 0.8828, 0.3216, 0.2409], ["O", 0.6556, 0.5442, 0.3071], ["O", 0.6171, 0.7871, 0.9572], ["Be", 0.9573, 0.8582, 0.3667], ["O", 0.1042, 0.0147, 0.2209], ["O", 0.258, 0.8924, 0.2454], ["O", 0.9387, 0.7423, 0.4414], ["O", 0.7219, 0.7335, 0.3251], ["O", 0.8565, 0.1451, 0.4459], ["O", 0.7008, 0.1772, 0.9047], ["B", 0.3403, 0.9382, 0.9418], ["B", 0.2911, 0.5676, 0.6613], ["O", 0.1874, 0.2231, 0.9629], ["B", 0.784, 0.494, 0.5846], ["Be", 0.9816, 0.5537, 0.6692], ["O", 0.0063, 0.6426, 0.5898], ["B", 0.1812, 0.1061, 0.487], ["Be", 0.3815, 0.1353, 0.8283], ["O", 0.0401, 0.834, 0.9376], ["Be", 0.6244, 0.5483, 0.581], ["O", 0.0878, 0.0236, 0.9399], ["Be", 0.1157, 0.5499, 0.2548], ["O", 0.0719, 0.6286, 0.3509], ["O", 0.8798, 0.4726, 0.6387], ["O", 0.5261, 0.6888, 0.8133], ["O", 0.399, 0.0369, 0.7276], ["O", 0.6159, 0.0559, 0.728], ["O", 0.1778, 0.3842, 0.8506], ["O", 0.7183, 0.3935, 0.9444], ["O", 0.1319, 0.1541, 0.5741], ["O", 0.7361, 0.8391, 0.1505], ["B", 0.7761, 0.8067, 0.2545], ["B", 0.5817, 0.7798, 0.8521], ["B", 0.9657, 0.7452, 0.9563], ["O", 0.4968, 0.1849, 0.8672], ["B", 0.9983, 0.0315, 0.1694], ["Be", 0.6005, 0.1749, 0.7935], ["O", 0.8714, 0.3003, 0.8035], ["Be", 0.5083, 0.0112, 0.6607], ["O", 0.2542, 0.9037, 0.6838], ["O", 0.0892, 0.8435, 0.3268], ["O", 0.2831, 0.6209, 0.5582], ["O", 0.3143, 0.0524, 0.9316], ["B", 0.637, 0.4594, 0.229], ["Be", 0.8797, 0.8414, 0.1216], ["B", 0.3154, 0.6304, 0.1741], ["Be", 0.8429, 0.1969, 0.2293]]}, "structure_after_r2scan": {"lattice_angstrom": [[12.349, -0.434, 0.23], [-0.434, 12.678, -0.325], [0.23, -0.325, 11.204]], "sites_fractional": [["O", 0.4126, 0.7716, 0.5341], ["B", 0.4804, 0.6281, 0.7163], ["O", 0.2603, 0.7567, 0.4117], ["O", 0.2831, 0.9336, 0.8024], ["O", 0.1732, 0.0181, 0.4448], ["B", 0.8591, 0.0134, 0.4143], ["Be", 0.0303, 0.071, 0.81], ["B", 0.4675, 0.6584, 0.1811], ["B", 0.9545, 0.7329, 0.5758], ["O", 0.4266, 0.5554, 0.1628], ["O", 0.7575, 0.5734, 0.5405], ["O", 0.7614, 0.1292, 0.2397], ["O", 0.0163, 0.1886, 0.7824], ["B", 0.0056, 0.9033, 0.6548], ["O", 0.5424, 0.5749, 0.6338], ["O", 0.6707, 0.4706, 0.1309], ["O", 0.304, 0.925, 0.0121], ["O", 0.0994, 0.8913, 0.584], ["B", 0.3176, 0.9863, 0.7038], ["O", 0.885, 0.5732, 0.3519], ["Be", 0.3291, 0.9521, 0.1388], ["B", 0.4864, 0.1045, 0.1555], ["B", 0.4539, 0.8679, 0.4882], ["Be", 0.1049, 0.1591, 0.2465], ["O", 0.5712, 0.6976, 0.1873], ["O", 0.6648, 0.2738, 0.7205], ["Be", 0.7385, 0.3043, 0.8482], ["O", 0.3082, 0.2588, 0.783], ["O", 0.7197, 0.0034, 0.8873], ["B", 0.1378, 0.4372, 0.7321], ["Be", 0.9346, 0.3496, 0.6819], ["Be", 0.1446, 0.45, 0.9756], ["O", 0.9364, 0.953, 0.4394], ["O", 0.9288, 0.25, 0.5871], ["O", 0.1585, 0.1911, 0.124], ["B", 0.7072, 0.0464, 0.2911], ["O", 0.7476, 0.2382, 0.5267], ["O", 0.9887, 0.9868, 0.7267], ["Be", 0.4894, 0.9763, 0.2993], ["O", 0.7655, 0.9794, 0.36], ["O", 0.0603, 0.5226, 0.7732], ["O", 0.1385, 0.3799, 0.0831], ["O", 0.9576, 0.9524, 0.0787], ["B", 0.8519, 0.2039, 0.5176], ["Be", 0.6397, 0.7767, 0.0913], ["O", 0.4172, 0.0228, 0.2042], ["B", 0.9648, 0.6408, 0.3854], ["O", 0.5888, 0.3, 0.0768], ["O", 0.5844, 0.3652, 0.2814], ["B", 0.7019, 0.3018, 0.6135], ["B", 0.5558, 0.2856, 0.1975], ["O", 0.2213, 0.4832, 0.6582], ["O", 0.8689, 0.1321, 0.9003], ["O", 0.2386, 0.5511, 0.2478], ["O", 0.6017, 0.0178, 0.281], ["O", 0.3702, 0.6016, 0.7248], ["Be", 0.7713, 0.6027, 0.3958], ["O", 0.9803, 0.1052, 0.2199], ["B", 0.0286, 0.9514, 0.9727], ["O", 0.0198, 0.6816, 0.8607], ["Be", 0.3335, 0.8142, 0.31], ["O", 0.0682, 0.4263, 0.3375], ["B", 0.1548, 0.9042, 0.2595], ["O", 0.7004, 0.412, 0.5888], ["B", 0.1809, 0.9603, 0.5437], ["B", 0.6576, 0.3906, 0.0414], ["Be", 0.5594, 0.1931, 0.9767], ["B", 0.9179, 0.2116, 0.8311], ["O", 0.3723, 0.7081, 0.2183], ["O", 0.4364, 0.8786, 0.3658], ["B", 0.1557, 0.2794, 0.059], ["O", 0.911, 0.7521, 0.0203], ["O", 0.9315, 0.8161, 0.6503], ["O", 0.0655, 0.3593, 0.6761], ["B", 0.7592, 0.1062, 0.9015], ["B", 0.993, 0.358, 0.3138], ["O", 0.8952, 0.8203, 0.2557], ["O", 0.5815, 0.881, 0.7999], ["B", 0.3184, 0.7174, 0.5025], ["Be", 0.0561, 0.2327, 0.6429], ["O", 0.1367, 0.1827, 0.3694], ["Be", 0.6439, 0.6532, 0.2795], ["O", 0.5088, 0.9419, 0.5521], ["Be", 0.1866, 0.1243, 0.9797], ["O", 0.1105, 0.561, 0.9752], ["Be", 0.1415, 0.7401, 0.3767], ["O", 0.4948, 0.1994, 0.2279], ["B", 0.2298, 0.299, 0.846], ["B", 0.0663, 0.5908, 0.8778], ["B", 0.6357, 0.9773, 0.8113], ["O", 0.5297, 0.0956, 0.047], ["O", 0.9166, 0.2908, 0.2907], ["O", 0.6542, 0.5429, 0.3282], ["O", 0.5932, 0.7838, 0.9754], ["Be", 0.9636, 0.8489, 0.3727], ["O", 0.1107, 0.9823, 0.1994], ["O", 0.2615, 0.8855, 0.2358], ["O", 0.9438, 0.7401, 0.4502], ["O", 0.7359, 0.7204, 0.3372], ["O", 0.8767, 0.1272, 0.4302], ["O", 0.6916, 0.1879, 0.9027], ["B", 0.2995, 0.981, 0.9159], ["B", 0.2917, 0.5679, 0.6466], ["O", 0.1779, 0.2417, 0.9401], ["B", 0.7937, 0.4833, 0.5862], ["Be", 0.9823, 0.5487, 0.6738], ["O", 0.9885, 0.6413, 0.6028], ["B", 0.1454, 0.1246, 0.4654], ["Be", 0.3803, 0.1652, 0.8223], ["O", 0.0425, 0.8603, 0.9121], ["Be", 0.6368, 0.5291, 0.5825], ["O", 0.079, 0.0458, 0.9386], ["Be", 0.1298, 0.5306, 0.3101], ["O", 0.0744, 0.6327, 0.3583], ["O", 0.8852, 0.4618, 0.6396], ["O", 0.5244, 0.7002, 0.7984], ["O", 0.4005, 0.0647, 0.7138], ["O", 0.607, 0.0542, 0.736], ["O", 0.1827, 0.3983, 0.8462], ["O", 0.7047, 0.3943, 0.9352], ["O", 0.1302, 0.1574, 0.5804], ["O", 0.7447, 0.817, 0.1531], ["B", 0.7874, 0.79, 0.2593], ["B", 0.5674, 0.7873, 0.8607], ["B", 0.9878, 0.7626, 0.9361], ["O", 0.4977, 0.2044, 0.8615], ["B", 0.0096, 0.0127, 0.1722], ["Be", 0.5997, 0.1763, 0.7874], ["O", 0.8681, 0.3006, 0.8052], ["Be", 0.5061, 0.0165, 0.6593], ["O", 0.2805, 0.961, 0.5925], ["O", 0.0915, 0.8355, 0.3256], ["O", 0.2771, 0.6257, 0.5462], ["O", 0.2989, 0.0911, 0.9265], ["B", 0.6366, 0.4573, 0.2467], ["Be", 0.8809, 0.8367, 0.112], ["B", 0.3288, 0.5945, 0.2108], ["Be", 0.8752, 0.1669, 0.2791]]}, "run_times": ["r²SCAN and HSE06 on the channel's crystal in our DFT code (8 atoms): 8 s on 16 vCPUs (Intel Xeon).", "melt, quench and vibrations of the glass with PET-MAD, 6 runs (138 atoms): 2,445 to 4,229 s each on 4 vCPUs (AMD EPYC).", "r²SCAN relaxation of the glass in our DFT code, 6 runs (138 atoms): 174 to 626 s each on 16 vCPUs (Intel Xeon).", "levels of the glass in our DFT code, once with HSE06 and twice with dielectric-dependent PBE0, 6 runs (138 atoms): 273 to 420 s each on 16 vCPUs (Intel Xeon).", "melt and quench of the insulator on the channel with PET-MAD, 10 runs (311 atoms): 763 to 2,041 s each on 16 vCPUs (AMD EPYC, Intel Xeon).", "r²SCAN relaxation of the stack in our DFT code, 10 runs (407 atoms): 198 to 306 s each on 16 vCPUs (Intel Xeon)."]}